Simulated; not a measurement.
{"material": "WIr₃ on Si(111)", "family": "metallic compounds on silicon and germanium", "design": {"semiconductor": "Si", "face": "(111)", "contact": "WIr3"}, "name": "WIr₃ on Si(111)", "semiconductor": "Si", "semiconductor_face": "(111)", "contact": "WIr3", "contact_structure": "relaxed from COD 1538094", "contact_space_group": "P6_3/mmc", "spin": "none, so any magnetic order is left out", "terminating_element": null, "segregated_element": null, "method": "Periodic cells of alternating semiconductor and contact, each with two interfaces and its own orientation of the contact, which takes the strain. The learned potential PET-MAD chose each cell's endings and arrangement. Our DFT code then relaxed all but the semiconductor's middle in r²SCAN (PAW, 480 eV). A barrier joins r²SCAN's Fermi level to the bulk's HSE06 band edges through the electrostatic potential in that middle, with spin–orbit coupling in the valence edge. It and the interface energy are means of the cell's two interfaces. The interface energy is against the bulk semiconductor and the strained contact, whose strain energy is the learned potential's, at the chemical potentials given, which are in the middle of any range that is left free, and against the pure element for any added atoms. That with no reservoir has each cell at the potentials that favour it least, of those that the two crystals allow. A relaxation has settled once its forces are under 0.12 eV/Å and the next step promises under 0.03 eV, or once they are under 0.35 eV/Å and two steps have gained under 0.03 eV.", "check_against_measurements": {"summary": "This method failed its comparison with measurements on such contacts. Against published barriers of 12 compound contacts on Si and Ge, half of them sputtered nitrides and most with one reading, it was 0.30 eV off (root mean square). The difference between two contacts was 0.36 eV off, which is worse than the 0.26 eV of predicting none, and had the right sign in only 7 of 18 pairs that differ by 0.2 eV or more. Three of the nitrides, including the worst miss, had an amorphous layer at the interface, which the calculation lacks, but it fails without them too. SiGe and interface energies are unchecked. So these values are this method's, and aren't known to be a real contact's.", "properties": {}}, "notes": ["every interface is clean and at 0 K; the search lets the outer 3 to 4 Å of each crystal mix, which for a reactive metal can take up most or all of the contact, as that may be only 11 Å thick", "the search is short and can miss the lowest arrangement, and the barriers have no image lowering or band bending", "the k-mesh is shifted to leave out the zone's centre, so states at a band's very edge aren't sampled; a negative barrier means that the Fermi level lies in the band, and its size is rough", "VASP supplied the band edges' small steps from the k-mesh to the true extrema, and the spin–orbit shift"], "caution": "Some of these results are doubtful; see the notes after them.", "electron_barrier_eV": 0.67, "hole_barrier_eV": 0.45, "hse06_band_gap_eV": 1.12, "interface_energy_J_per_m2": -0.09, "interface_energy_with_no_reservoir_J_per_m2": 0.28, "values_are": "means over the cells", "cells_without_a_result": 0, "barrier_standard_error_eV": 0.14, "barrier_standard_error_is": "from the 0.14 eV by which such a contact's cells usually scatter", "chemical_potentials_against_the_elements_eV": {"Si": 0.0, "W": -0.73, "Ir": -0.24}, "cells": [{"contact_face": "(10-10)", "contact_strains_percent": [-1.8, -3.1], "area_angstrom2": 115.3, "formula": "Ir82Si140W20", "electron_barrier_eV": 0.67, "hole_barrier_eV": 0.45, "interface_energy_J_per_m2": -0.09, "depth_of_the_deepest_atom_whose_bonding_differs_from_the_bulks_angstrom": 3.9, "k_mesh": [4, 2, 1], "largest_force_eV_per_angstrom": 0.092, "relaxation_settled": true, "thickest_mixed_layer_angstrom": 2.4, "contact_atoms": 102, "contact_atoms_over_3.6_angstrom_from_the_semiconductors": 45, "structure_from_the_learned_potential": {"lattice_angstrom": [[-1.923, 9.993, 0.0], [-11.539, 0.0, 0.0], [1.758, 4.151, 35.971]], "species": ["Ir", "Ir", "W", "Ir", "Ir", "W", "Ir", "W", "W", "W", "Ir", "Ir", "Ir", "Ir", "Ir", "Ir", "Ir", "Ir", "Ir", "Ir", "Si", "Si", "Ir", "Ir", "Ir", "Ir", "Ir", "Si", "Ir", "Si", "Si", "Ir", "Si", "Si", "Si", "Ir", "Si", "Ir", "Ir", "Si", "Si", "Si", "Si", "Ir", "Si", "Si", "Si", "Si", "Si", "Si", "Si", "Si", "Si", "Si", "Si", "Si", "Si", "Si", "Si", "Si", "Si", "Si", "Si", "Si", "Si", "Si", "Si", "Si", "Si", "Si", "Si", "Si", "Si", "Si", "Si", "Si", "Si", "Si", "Si", "Si", "Si", "Si", "Si", "Si", "Si", "Si", "Si", "Si", "Si", "Si", "Si", "Si", "Si", "Si", "Si", "Si", "Si", "Si", "Si", "Si", "Si", "Si", "Si", "Si", "Si", "Si", "Si", "Si", "Si", "Si", "Si", "Si", "Si", "Si", "Si", "Si", "Si", "Si", "Si", "Si", "Si", "Si", "Si", "Si", "Si", "Si", "Si", "Si", "Si", "Si", "Si", "Si", "Si", "Si", "Si", "Si", "Si", "Si", "Si", "Si", "Si", "Si", "Si", "Si", "Si", "Si", "Si", "Si", "Si", "Si", "Si", "Si", "Si", "Si", "Si", "Si", "Si", "Si", "Ir", "Si", "Ir", "Ir", "Ir", "Ir", "Ir", "Si", "Ir", "Si", "Ir", "Si", "Si", "Si", "Si", "Si", "Ir", "Ir", "Ir", "Si", "Si", "Si", "Si", "Si", "Ir", "Ir", "Ir", "Ir", "Ir", "Ir", "Ir", "Ir", "Ir", "Ir", "W", "Ir", "Ir", "W", "W", "Ir", "W", "Ir", "W", "Ir", "Ir", "Ir", "Ir", "Ir", "Ir", "W", "W", "W", "W", "W", "Ir", "Ir", "Ir", "Ir", "Ir", "Ir", "Ir", "Ir", "Ir", "Ir", "Ir", "Ir", "Ir", "Ir", "Ir", "Ir", "Ir", "Ir", "Ir", "Ir", "W", "W", "W", "W", "W", "Ir", "Ir", "Ir", "Ir", "Ir"], "cartesian_positions_angstrom": [[-2.038, 9.337, -15.204], [-8.573, 7.314, -15.124], [-11.094, 8.34, -15.124], [-3.567, 5.356, -15.097], [-5.1, 1.328, -15.047], [-2.592, 0.351, -15.067], [-10.107, 3.359, -15.011], [-6.064, 6.322, -15.025], [-7.61, 2.342, -15.027], [-1.042, 4.321, -15.012], [-5.586, 3.837, -14.355], [-3.048, 2.872, -14.321], [-8.086, 4.86, -14.288], [-1.57, 6.813, -14.305], [-6.569, 8.822, -14.261], [-9.06, 9.824, -14.263], [-9.631, 0.782, -14.253], [-4.063, 7.865, -14.257], [-0.605, 1.837, -14.238], [-10.59, 5.874, -14.087], [-2.022, 8.686, -12.95], [-9.856, 7.924, -12.9], [-3.764, 0.818, -12.609], [-8.891, 2.862, -12.57], [-6.271, 1.952, -12.559], [-7.765, 6.887, -12.446], [-2.554, 4.988, -12.36], [-5.559, 7.535, -12.387], [-11.477, 3.806, -12.278], [-10.711, 1.413, -12.21], [-4.081, 3.122, -12.196], [-5.298, 5.255, -12.097], [-7.636, 9.602, -12.131], [-12.01, 6.111, -12.134], [-7.603, 4.637, -11.795], [-11.71, 9.247, -11.697], [-8.05, 0.831, -11.627], [-1.404, 1.565, -11.606], [-3.91, 8.861, -11.596], [-3.673, 6.594, -10.886], [-1.694, 3.635, -10.637], [-9.788, 4.094, -10.617], [-5.907, 3.426, -10.614], [-9.192, 8.743, -10.637], [-2.097, 9.849, -10.419], [-3.154, 0.454, -10.359], [-8.741, 6.354, -10.32], [-11.192, 7.317, -10.31], [-9.512, 9.852, -8.48], [-3.829, 6.633, -8.443], [-9.624, 3.346, -8.336], [-1.906, 3.434, -8.277], [-5.777, 3.303, -8.263], [-7.754, 6.606, -8.207], [-3.809, 0.072, -8.172], [-13.44, 10.008, -8.123], [-11.564, 6.719, -8.099], [-5.747, 7.758, -7.572], [-9.505, 1.076, -7.559], [-3.863, 4.476, -7.488], [-5.803, 1.082, -7.485], [-7.701, 4.397, -7.444], [-11.513, 4.46, -7.449], [-1.998, 7.766, -7.437], [-1.881, 1.2, -7.434], [-9.608, 7.784, -7.377], [-7.693, 4.442, -5.104], [-9.616, 7.773, -5.104], [-9.616, 1.11, -5.104], [-3.846, 4.442, -5.104], [-5.77, 7.773, -5.104], [-5.77, 1.11, -5.104], [-11.539, 4.442, -5.104], [-1.923, 7.773, -5.104], [-1.923, 1.11, -5.104], [-5.77, 5.552, -4.318], [-7.693, 8.883, -4.318], [-7.693, 2.221, -4.318], [-1.923, 5.552, -4.318], [-3.846, 8.883, -4.318], [-3.846, 2.221, -4.318], [-9.616, 5.552, -4.318], [-11.539, 8.883, -4.318], [-11.539, 2.221, -4.318], [-5.77, 5.552, -1.963], [-7.693, 8.883, -1.963], [-7.693, 2.221, -1.963], [-1.923, 5.552, -1.963], [-3.846, 8.883, -1.963], [-3.846, 2.221, -1.963], [-9.616, 5.552, -1.963], [-11.539, 8.883, -1.963], [-11.539, 2.221, -1.963], [-3.846, 6.662, -1.178], [-5.77, 9.993, -1.178], [-5.77, 3.331, -1.178], [-11.539, 6.662, -1.178], [-1.923, 9.993, -1.178], [-1.923, 3.331, -1.178], [-7.693, 6.662, -1.178], [-9.616, 9.993, -1.178], [-9.616, 3.331, -1.178], [-3.846, 6.662, 1.178], [-5.77, 9.993, 1.178], [-5.77, 3.331, 1.178], [-11.539, 6.662, 1.178], [-1.923, 9.993, 1.178], [-1.923, 3.331, 1.178], [-7.693, 6.662, 1.178], [-9.616, 9.993, 1.178], [-9.616, 3.331, 1.178], [-1.923, 7.773, 1.963], [-1.923, 1.11, 1.963], [-3.846, 4.442, 1.963], [-9.616, 7.773, 1.963], [-9.616, 1.11, 1.963], [-11.539, 4.442, 1.963], [-5.77, 7.773, 1.963], [-5.77, 1.11, 1.963], [-7.693, 4.442, 1.963], [-1.923, 7.773, 4.318], [-1.923, 1.11, 4.318], [-3.846, 4.442, 4.318], [-9.616, 7.773, 4.318], [-9.616, 1.11, 4.318], [-11.539, 4.442, 4.318], [-5.77, 7.773, 4.318], [-5.77, 1.11, 4.318], [-7.693, 4.442, 4.318], [-11.539, 8.883, 5.104], [-11.539, 2.221, 5.104], [-1.923, 5.552, 5.104], [-7.693, 8.883, 5.104], [-7.693, 2.221, 5.104], [-9.616, 5.552, 5.104], [-3.846, 8.883, 5.104], [-3.846, 2.221, 5.104], [-5.77, 5.552, 5.104], [-9.534, 5.57, 7.403], [-1.907, 5.508, 7.406], [-3.899, 2.189, 7.442], [-11.538, 2.206, 7.469], [-7.689, 8.85, 7.485], [-5.793, 5.572, 7.483], [-11.458, 8.959, 7.48], [-7.733, 2.308, 7.555], [-3.818, 8.971, 7.534], [-11.494, 6.674, 7.966], [-3.816, 6.706, 8.104], [-1.998, 3.274, 8.256], [-5.741, 3.365, 8.324], [-7.628, 0.093, 8.37], [-9.736, 3.431, 8.366], [-7.691, 6.691, 8.424], [-3.891, -0.004, 8.396], [-13.37, 9.853, 8.53], [-11.84, 1.738, 10.066], [-11.559, 5.932, 10.112], [-7.622, 9.645, 10.114], [-3.308, 6.159, 10.286], [-5.07, 8.352, 10.32], [-4.708, 4.152, 10.388], [-2.462, 2.53, 10.477], [-8.486, 0.276, 10.589], [-10.668, 3.674, 10.637], [-8.697, 4.856, 10.818], [-7.669, 6.911, 10.775], [-4.952, 1.741, 10.981], [-13.14, 9.727, 11.086], [-2.084, 0.297, 11.25], [-5.521, 6.209, 11.326], [-7.737, 2.281, 11.486], [-11.078, 8.231, 11.494], [-1.208, 4.213, 11.647], [-1.518, 6.772, 11.774], [-6.834, 4.372, 12.026], [-10.242, 6.131, 12.034], [-10.14, 1.662, 12.072], [-6.444, 8.922, 12.126], [-3.573, 7.901, 12.183], [-8.781, 9.853, 12.208], [-3.604, 3.594, 12.346], [-3.599, 1.147, 12.998], [-6.2, 1.996, 13.339], [-11.184, 3.951, 13.508], [-3.117, 9.933, 13.543], [-4.653, 5.997, 13.574], [-7.093, 7.012, 13.566], [-12.118, 8.977, 13.575], [-8.646, 3.025, 13.643], [-9.566, 8.09, 13.658], [-2.146, 4.937, 13.686], [-11.599, 6.481, 14.403], [-7.471, 9.582, 14.396], [-10.684, 1.488, 14.437], [-1.662, 2.424, 14.465], [-5.08, 8.488, 14.492], [-2.569, 7.43, 14.484], [-8.181, 0.54, 14.484], [-9.147, 5.519, 14.478], [-6.644, 4.49, 14.576], [-4.184, 3.451, 14.582], [-7.384, 2.495, 16.088], [-0.839, 4.478, 16.005], [-5.848, 6.484, 16.082], [-10.858, 8.488, 16.029], [-2.379, 0.476, 16.078], [-4.877, 1.483, 16.038], [-9.899, 3.498, 16.026], [-3.358, 5.476, 16.084], [-8.329, 7.51, 15.989], [-1.814, 9.472, 16.027], [-5.373, 3.989, 16.926], [-10.363, 6.001, 16.834], [-3.826, 7.982, 16.864], [-8.838, 9.988, 16.828], [-0.379, 1.991, 16.844], [-2.847, 2.974, 16.87], [-7.876, 5.004, 16.883], [-1.318, 6.972, 16.863], [-6.323, 8.984, 16.863], [-9.41, 0.981, 16.859], [-3.643, 0.99, 18.475], [-8.638, 2.989, 18.448], [-2.088, 4.973, 18.495], [-7.101, 6.994, 18.494], [-12.101, 8.975, 18.477], [-6.148, 1.98, 18.484], [-11.142, 3.996, 18.43], [-4.594, 5.995, 18.497], [-9.596, 7.995, 18.483], [-3.071, 9.982, 18.484], [-4.127, 3.501, 19.33], [-9.118, 5.509, 19.336], [-2.564, 7.477, 19.322], [-7.593, 9.471, 19.324], [-10.673, 1.485, 19.272], [-1.615, 2.48, 19.295], [-6.625, 4.5, 19.279], [-11.597, 6.484, 19.253], [-5.092, 8.488, 19.288], [-8.162, 0.478, 19.286]]}, "structure_relaxed_in_r2scan": {"lattice_angstrom": [[-1.923, 9.993, 0.0], [-11.539, 0.0, 0.0], [1.759, 4.241, 35.963]], "species": ["Ir", "Ir", "W", "Ir", "Ir", "W", "Ir", "W", "W", "W", "Ir", "Ir", "Ir", "Ir", "Ir", "Ir", "Ir", "Ir", "Ir", "Ir", "Si", "Si", "Ir", "Ir", "Ir", "Ir", "Ir", "Si", "Ir", "Si", "Si", "Ir", "Si", "Si", "Si", "Ir", "Si", "Ir", "Ir", "Si", "Si", "Si", "Si", "Ir", "Si", "Si", "Si", "Si", "Si", "Si", "Si", "Si", "Si", "Si", "Si", "Si", "Si", "Si", "Si", "Si", "Si", "Si", "Si", "Si", "Si", "Si", "Si", "Si", "Si", "Si", "Si", "Si", "Si", "Si", "Si", "Si", "Si", "Si", "Si", "Si", "Si", "Si", "Si", "Si", "Si", "Si", "Si", "Si", "Si", "Si", "Si", "Si", "Si", "Si", "Si", "Si", "Si", "Si", "Si", "Si", "Si", "Si", "Si", "Si", "Si", "Si", "Si", "Si", "Si", "Si", "Si", "Si", "Si", "Si", "Si", "Si", "Si", "Si", "Si", "Si", "Si", "Si", "Si", "Si", "Si", "Si", "Si", "Si", "Si", "Si", "Si", "Si", "Si", "Si", "Si", "Si", "Si", "Si", "Si", "Si", "Si", "Si", "Si", "Si", "Si", "Si", "Si", "Si", "Si", "Si", "Si", "Si", "Si", "Si", "Si", "Si", "Si", "Si", "Ir", "Si", "Ir", "Ir", "Ir", "Ir", "Ir", "Si", "Ir", "Si", "Ir", "Si", "Si", "Si", "Si", "Si", "Ir", "Ir", "Ir", "Si", "Si", "Si", "Si", "Si", "Ir", "Ir", "Ir", "Ir", "Ir", "Ir", "Ir", "Ir", "Ir", "Ir", "W", "Ir", "Ir", "W", "W", "Ir", "W", "Ir", "W", "Ir", "Ir", "Ir", "Ir", "Ir", "Ir", "W", "W", "W", "W", "W", "Ir", "Ir", "Ir", "Ir", "Ir", "Ir", "Ir", "Ir", "Ir", "Ir", "Ir", "Ir", "Ir", "Ir", "Ir", "Ir", "Ir", "Ir", "Ir", "Ir", "W", "W", "W", "W", "W", "Ir", "Ir", "Ir", "Ir", "Ir"], "cartesian_positions_angstrom": [[-2.08, 9.241, -15.162], [-8.605, 7.239, -15.125], [-11.125, 8.25, -15.101], [-3.571, 5.282, -15.109], [-5.114, 1.237, -15.03], [-2.605, 0.254, -15.033], [-10.093, 3.294, -15.045], [-6.094, 6.242, -15.002], [-7.63, 2.266, -14.989], [-1.052, 4.249, -14.987], [-5.581, 3.742, -14.356], [-3.065, 2.791, -14.31], [-8.093, 4.798, -14.234], [-1.586, 6.723, -14.248], [-6.583, 8.752, -14.234], [-9.072, 9.734, -14.264], [-9.653, 0.716, -14.239], [-4.083, 7.729, -14.164], [-0.599, 1.784, -14.245], [-10.594, 5.789, -14.078], [-1.989, 8.598, -12.899], [-9.909, 7.854, -12.87], [-3.772, 0.75, -12.589], [-8.89, 2.79, -12.524], [-6.33, 1.83, -12.619], [-7.783, 6.908, -12.408], [-2.553, 4.851, -12.291], [-5.623, 7.638, -12.223], [-11.495, 3.727, -12.276], [-10.722, 1.351, -12.225], [-4.217, 3.084, -12.266], [-5.21, 5.402, -12.342], [-7.686, 9.547, -12.116], [-12.018, 6.023, -12.129], [-7.604, 4.648, -11.777], [-11.668, 9.223, -11.665], [-8.052, 0.877, -11.377], [-1.406, 1.554, -11.596], [-3.856, 8.854, -11.553], [-3.649, 6.552, -10.868], [-1.645, 3.591, -10.552], [-9.799, 4.027, -10.619], [-5.932, 3.533, -10.695], [-9.182, 8.812, -10.497], [-2.071, 9.884, -10.38], [-3.111, 0.471, -10.334], [-8.831, 6.296, -10.337], [-11.168, 7.24, -10.342], [-9.52, 9.928, -8.413], [-3.846, 6.636, -8.443], [-9.624, 3.361, -8.323], [-1.883, 3.435, -8.217], [-5.756, 3.363, -8.311], [-7.787, 6.637, -8.24], [-3.819, 0.067, -8.182], [-13.436, 10.018, -8.1], [-11.587, 6.738, -8.118], [-5.771, 7.757, -7.576], [-9.519, 1.107, -7.532], [-3.849, 4.491, -7.48], [-5.781, 1.142, -7.5], [-7.696, 4.426, -7.461], [-11.499, 4.49, -7.435], [-2.017, 7.773, -7.439], [-1.891, 1.19, -7.429], [-9.632, 7.805, -7.387], [-7.693, 4.442, -5.104], [-9.616, 7.773, -5.104], [-9.616, 1.11, -5.104], [-3.846, 4.442, -5.104], [-5.77, 7.773, -5.104], [-5.77, 1.11, -5.104], [-11.539, 4.442, -5.104], [-1.923, 7.773, -5.104], [-1.923, 1.11, -5.104], [-5.77, 5.552, -4.318], [-7.693, 8.883, -4.318], [-7.693, 2.221, -4.318], [-1.923, 5.552, -4.318], [-3.846, 8.883, -4.318], [-3.846, 2.221, -4.318], [-9.616, 5.552, -4.318], [-11.539, 8.883, -4.318], [-11.539, 2.221, -4.318], [-5.77, 5.552, -1.963], [-7.693, 8.883, -1.963], [-7.693, 2.221, -1.963], [-1.923, 5.552, -1.963], [-3.846, 8.883, -1.963], [-3.846, 2.221, -1.963], [-9.616, 5.552, -1.963], [-11.539, 8.883, -1.963], [-11.539, 2.221, -1.963], [-3.846, 6.662, -1.178], [-5.77, 9.993, -1.178], [-5.77, 3.331, -1.178], [-11.539, 6.662, -1.178], [-1.923, 9.993, -1.178], [-1.923, 3.331, -1.178], [-7.693, 6.662, -1.178], [-9.616, 9.993, -1.178], [-9.616, 3.331, -1.178], [-3.846, 6.662, 1.178], [-5.77, 9.993, 1.178], [-5.77, 3.331, 1.178], [-11.539, 6.662, 1.178], [-1.923, 9.993, 1.178], [-1.923, 3.331, 1.178], [-7.693, 6.662, 1.178], [-9.616, 9.993, 1.178], [-9.616, 3.331, 1.178], [-1.923, 7.773, 1.963], [-1.923, 1.11, 1.963], [-3.846, 4.442, 1.963], [-9.616, 7.773, 1.963], [-9.616, 1.11, 1.963], [-11.539, 4.442, 1.963], [-5.77, 7.773, 1.963], [-5.77, 1.11, 1.963], [-7.693, 4.442, 1.963], [-1.923, 7.773, 4.318], [-1.923, 1.11, 4.318], [-3.846, 4.442, 4.318], [-9.616, 7.773, 4.318], [-9.616, 1.11, 4.318], [-11.539, 4.442, 4.318], [-5.77, 7.773, 4.318], [-5.77, 1.11, 4.318], [-7.693, 4.442, 4.318], [-11.539, 8.883, 5.104], [-11.539, 2.221, 5.104], [-1.923, 5.552, 5.104], [-7.693, 8.883, 5.104], [-7.693, 2.221, 5.104], [-9.616, 5.552, 5.104], [-3.846, 8.883, 5.104], [-3.846, 2.221, 5.104], [-5.77, 5.552, 5.104], [-9.523, 5.565, 7.413], [-1.874, 5.476, 7.387], [-3.89, 2.144, 7.42], [-11.547, 2.217, 7.448], [-7.7, 8.831, 7.497], [-5.786, 5.569, 7.515], [-11.441, 8.973, 7.477], [-7.757, 2.304, 7.59], [-3.798, 8.964, 7.528], [-11.481, 6.686, 7.957], [-3.762, 6.683, 8.059], [-2.005, 3.246, 8.222], [-5.729, 3.315, 8.338], [-7.625, 0.091, 8.398], [-9.778, 3.438, 8.372], [-7.691, 6.678, 8.439], [-3.868, -0.039, 8.378], [-13.355, 9.838, 8.534], [-11.755, 1.729, 10.051], [-11.588, 6.016, 10.115], [-7.575, 9.648, 10.085], [-3.308, 6.345, 10.281], [-5.083, 8.378, 10.303], [-4.628, 4.229, 10.281], [-2.351, 2.578, 10.476], [-8.431, 0.295, 10.622], [-10.728, 3.742, 10.628], [-8.711, 4.84, 10.958], [-7.671, 6.9, 10.785], [-4.658, 1.74, 10.698], [-13.071, 9.764, 11.122], [-2.029, 0.294, 11.206], [-5.524, 6.206, 11.277], [-7.655, 2.268, 11.506], [-11.067, 8.252, 11.423], [-1.245, 4.371, 11.652], [-1.533, 6.853, 11.8], [-6.768, 4.337, 12.04], [-10.313, 6.146, 12.067], [-10.094, 1.74, 12.049], [-6.38, 8.946, 12.145], [-3.653, 7.889, 12.247], [-8.692, 9.874, 12.213], [-3.661, 3.649, 12.32], [-3.633, 1.228, 12.913], [-6.226, 2.009, 13.476], [-11.209, 3.963, 13.525], [-3.138, 9.971, 13.538], [-4.682, 5.944, 13.551], [-7.106, 6.996, 13.583], [-12.116, 9.044, 13.552], [-8.658, 3.042, 13.626], [-9.578, 8.112, 13.643], [-2.17, 4.952, 13.704], [-11.642, 6.508, 14.403], [-7.476, 9.584, 14.368], [-10.701, 1.523, 14.435], [-1.668, 2.445, 14.459], [-5.122, 8.494, 14.464], [-2.61, 7.445, 14.508], [-8.209, 0.543, 14.496], [-9.185, 5.55, 14.507], [-6.67, 4.519, 14.58], [-4.19, 3.457, 14.592], [-7.403, 2.515, 16.084], [-0.856, 4.498, 16.037], [-5.863, 6.505, 16.096], [-10.884, 8.495, 16.046], [-2.399, 0.49, 16.066], [-4.888, 1.487, 16.044], [-9.915, 3.518, 16.029], [-3.387, 5.493, 16.085], [-8.351, 7.521, 15.99], [-1.835, 9.489, 15.996], [-5.394, 4.008, 16.931], [-10.389, 6.022, 16.875], [-3.848, 8.0, 16.882], [-8.86, 10.001, 16.842], [-0.397, 2.01, 16.858], [-2.867, 2.984, 16.88], [-7.898, 5.016, 16.892], [-1.344, 6.986, 16.881], [-6.338, 8.988, 16.876], [-9.419, 0.988, 16.857], [-3.654, 1.001, 18.467], [-8.651, 2.988, 18.464], [-2.098, 4.978, 18.5], [-7.123, 7.001, 18.494], [-12.12, 8.987, 18.466], [-6.165, 1.994, 18.48], [-11.158, 4.007, 18.442], [-4.601, 6.008, 18.51], [-9.607, 8.008, 18.499], [-3.079, 9.995, 18.479], [-4.135, 3.504, 19.346], [-9.134, 5.513, 19.362], [-2.576, 7.495, 19.338], [-7.599, 9.487, 19.318], [-10.684, 1.493, 19.281], [-1.625, 2.486, 19.306], [-6.634, 4.508, 19.287], [-11.615, 6.498, 19.27], [-5.101, 8.505, 19.284], [-8.184, 0.492, 19.275]]}}], "notes_on_the_results": {"notes": ["in its cell the two crystals have mixed, so the interface isn't abrupt: the barrier there is that of the mixed layer found, and not of the contact's own crystal and face, and the interface energy includes the heat of that reaction, as far as this thin cell and short search let it go", "the search could add or remove atoms at the chemical potentials given, as if from a reservoir, and the interface energy includes what that gained; had the two crystals been their only source, with pure elements left over, the same cells would give 0.28 J/m², or less if those elements reacted in turn"]}, "run_times": ["structure search with the learned potential PET-MAD, 7 runs (202 to 267 atoms): 990 to 2,601 s each on 16 vCPUs (AMD EPYC).", "r²SCAN relaxation in our DFT code (242 atoms): 595 s on 16 vCPUs (AMD EPYC).", "r²SCAN single point in our DFT code (242 atoms): 677 s on 60 vCPUs (Intel Xeon)."]}